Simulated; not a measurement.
{"formula": "Ca2Rh2Al", "space_group": "Immm", "property": "electric field gradients and quadrupole couplings", "method": {"name": "r²SCAN", "program": "dft", "known_error": "In our tests on 74 crystals, 83 quadrupole couplings of various elements lay typically 10% from the measured ones, and within 25% four times in five, though small ones can be far off."}, "notes": ["The gradients are for atoms at rest. Vzz is the tensor's principal value of largest size. A coupling is the size of eQVzz/h, for the isotope's tabulated quadrupole moment Q (Stone, IAEA, INDC(NDS)-0833, 2021)."], "caution": "Some of these results are doubtful; see the notes after them.", "structure": {"cell": {"a": 3.901, "b": 5.837, "c": 8.974}, "sites": [["Ca", "4i", 0, 0, 0.2994], ["Rh", "4g", 0, 0.2583, 0], ["Al", "2b", 0, 0.5, 0.5]], "relaxed_in": "r²SCAN", "starting_structure": "a calculated one from the Alexandria database"}, "values": {"sites": {"Ca": {"Vzz_1e21_V_per_m2": -3.2, "asymmetry": 0.3, "isotope": "43Ca", "quadrupole_coupling_size_MHz": 3.15, "highest_NQR_line_MHz": 0.669}, "Rh": {"Vzz_1e21_V_per_m2": -13.2, "asymmetry": 0.15}, "Al": {"Vzz_1e21_V_per_m2": 4.46, "asymmetry": 0.47, "Vzz_axis": "along c", "isotope": "27Al", "quadrupole_coupling_size_MHz": 15.8, "highest_NQR_line_MHz": 4.56}}}, "ground_state": {"method": "r²SCAN", "program": "dft", "energy_above_hull_meV_per_atom": 5, "magnetic_order": "none"}, "notes_on_the_results": {"notes": ["By Löwdin's projections, Al's p orbital along the axis of Vzz holds 0.66 electrons, and the two across it 0.76 each on average. These counts move charge from anions to cations, so they compare only between sites with like neighbours, and to about 0.03 electron. In our tests an imbalance of under 0.2 electron followed the gradient poorly.", "At Ca and Rh, a coarser mesh of k-points may change the gradient by up to a quarter, or by 0.04 × 10²¹ V/m² where it is small."]}, "run_times": {"this_property": ["r²SCAN single point with electric field gradients (5 atoms, 3,969 k-points): 15 s on 16 vCPUs (AMD EPYC).", "r²SCAN single point with electric field gradients (5 atoms, 1,944 k-points): 23 s on 4 vCPUs (AMD EPYC).", "r²SCAN single point (5 atoms, 864 k-points): 16 s on 4 vCPUs (AMD EPYC).", "Together these used 6.6 vCPU-minutes."]}}